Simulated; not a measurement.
{"material": "amorphous HfSiO₄", "defect": "F in place of O", "method": "These results are calculated by density functional theory, in the hybrid HSE06 unless a key names another functional. The film is modelled by 6 periodic cells, with no surface, which were chosen from 8 for a low energy, a wide gap and few dangling bonds. First the learned potential PET-MAD-S 1.6 quenched them from the melt at about 70 K/ps, with springs to keep hot anions from pairing. r²SCAN then aged each by keeping whichever of over 100 local disturbances lowered it, and r²SCAN+rVV10 relaxed it to zero stress. Plain r²SCAN then relaxed its atoms once more. Each site is a random O atom of a cell. The film only relaxes about the defect, and isn't melted or annealed with it, so an impurity that was there during growth may be bonded otherwise. Our plane-wave PAW DFT code relaxed each charge at fixed volume and spin, first in r²SCAN (500 eV) from distorted starts and from the neighbouring charges' structures, and then in HSE06 (450 eV) from the best of those, at Γ. Spin–orbit coupling and zero-point motion are left out. Charged cells have Kumagai and Oba's correction, and vertical levels that of Gake et al., both in our own code, with the film's dielectric constants from perturbation theory in r²SCAN, at Γ in one to three of its cells.", "known_error": "In our tests, mostly on vacancies, H and main-group guests in oxides and nitrides, a site's thermodynamic level in HSE06 moved by 0.05 eV in VASP at the same structures (root mean square), by 0.2 in a cell four times as large, and by 0.2 with 60% more starts, which moved a mean of six sites by 0.1. Most hardly moved, and a few by 1 eV or more. Those starts moved HSE06's vertical levels by 0.4 eV, and formation energies in both HSE06 and r²SCAN by 0.2, apart from two sites in Si₃N₄. Where we compared them, HSE06's gaps of such cells lay from about 1.5 eV under measured ones (SiO₂ and AlN) to about 1 over (Nb₂O₅), so whether a level near an edge is in a real film's gap isn't settled.", "check_against_measurements": "In HSE06, eleven vertical levels in amorphous oxides were 0.9 eV from measured absorption, photoemission and detrapping energies (root mean square), which misses our bar of 0.6, though an absorption also has the attraction that these leave out. The error in a change was 1.2 eV, against 2.1 for predicting none. HSE06's thermodynamic levels in two silicate glasses failed against redox potentials in melts: under 80% of pairs were in order, and changes were worse than predicting none. A melt compensates each charge and these cells don't, and the errors follow the defect's charge, by about 1 eV for each unit.", "definitions": "A level is the Fermi level at which two relaxed charges are equal in energy, whatever barrier lies between them. A vertical level keeps the atoms of its first charge, and has no attraction between electron and hole. Each method's edges are its own highest filled and lowest empty levels of the same cell with nothing added. They can be tail states, and they and the film's own traps can lie on the miscoordinated atoms that a fast quench leaves. U is the level at which a charge gains an electron less that at which it loses one. It is given only at sites where every carrier is on or beside the defect, so its mean needn't be the difference of the mean levels. A carrier counts as spread if under about half of it lies in a sphere of 15 atoms' volume. So small a cell can't hold a shallow, hydrogen-like state. A state with no unpaired electron is spin-restricted. Each method has its own state of each charge, which is the lowest that it found, except that one with a spread carrier has to be 0.7 eV lower to count, and one with a carrier trapped elsewhere 0.5 eV. Charges that weren't tried can be lower, as the film itself can trap further carriers. A bond is any contact within 0.45 Å of the covalent radii's sum that no third atom bridges at over 80°. Formation energies have the Fermi level at the method's own valence edge, and exchange atoms with F₂ molecules and O₂ molecules. They leave out what the glass itself gained, where undoing the defect shows a gain. An atom's spin or share is that in its Voronoi cell.", "charges_tried": ["+1", "0", "−1"], "site": "1 of 6", "place_angstrom": [4.13, 5.16, 5.46], "bonds_of_the_O_that_was_there_in_r2scan": "Si at 1.65, Hf at 2.28, Hf at 2.47 Å", "the_host_cells_atoms_by_number_of_bonds_in_r2scan": {"Hf": {"5": 2, "6": 12, "7": 2, "8": 2}, "O": {"2": 36, "3": 31, "4": 5}, "Si": {"4": 17, "5": 1}}, "structure_before_relaxing_made_from_the_r2scan_host": {"lattice_angstrom": [[11.572, 0.355, 0.356], [0.357, 11.033, -0.283], [0.352, -0.285, 11.253]], "positions_angstrom": {"Hf1": [3.25, 3.2, 6.67], "Hf2": [8.77, 5.44, 6.01], "Hf3": [0.59, 6.2, 6.61], "Hf4": [2.67, 8.62, 6.15], "Hf5": [2.84, 6.57, 9.41], "Hf6": [0.67, 9.71, -0.12], "Hf7": [3.5, 2.41, 3.36], "Hf8": [0.32, 1.63, 1.77], "Hf9": [6.57, 3.13, 6.55], "Hf10": [3.47, 0.75, 0.31], "Hf11": [0.49, 3.52, 4.79], "Hf12": [5.27, 6.72, 6.67], "Hf13": [10.59, 7.65, 10.1], "Hf14": [1.68, 0.74, 9.2], "Hf15": [11.48, 4.37, 10.07], "Hf16": [1.31, 0.48, 5.88], "Hf17": [6.05, 4.79, 9.26], "Hf18": [9.54, 1.51, 6.75], "O19": [0.95, 11.45, 3.17], "O20": [2.25, 2.2, 5.0], "O21": [1.36, 9.3, 1.7], "O22": [9.23, 7.22, 6.86], "O23": [10.44, 0.63, 1.52], "O24": [2.72, 4.37, 1.02], "O25": [3.57, 7.61, -0.39], "O26": [12.03, 2.6, 9.55], "O27": [6.79, 7.86, 6.3], "O28": [2.51, 6.87, 7.48], "O29": [1.27, 7.74, 10.05], "O30": [8.77, 8.81, 4.76], "O31": [7.35, 1.3, 6.93], "O32": [4.82, 6.25, 8.56], "O33": [0.79, 5.78, 1.98], "O34": [4.19, 7.6, 5.08], "O35": [7.98, 6.93, 1.69], "O36": [8.7, 7.55, 10.51], "O37": [-0.24, 2.93, 3.08], "O38": [8.14, 6.01, 4.29], "O39": [10.87, 5.4, 5.78], "O40": [4.35, 8.7, 7.47], "O41": [11.38, 2.32, 6.17], "O42": [5.96, 10.83, 7.88], "O43": [2.33, 1.64, 7.45], "O44": [4.88, 3.63, 7.69], "O45": [1.59, -0.82, 7.57], "O46": [10.54, 9.04, 8.75], "O47": [7.94, 2.31, 10.97], "O48": [0.63, 8.27, 6.69], "O49": [7.37, 4.51, 2.29], "O50": [1.61, 0.21, 11.35], "O51": [9.88, 5.38, 2.55], "O52": [1.75, 9.58, 4.54], "O53": [8.53, -0.8, 2.84], "O54": [9.13, 0.39, 5.13], "O55": [3.86, 10.68, 9.33], "O56": [8.26, 9.83, 7.06], "O57": [7.31, 3.33, 8.68], "O58": [2.26, 4.65, 9.83], "O59": [8.8, 3.46, 6.42], "O60": [4.78, 4.02, 10.45], "O61": [3.35, 6.24, 2.9], "O62": [3.01, 2.12, 10.37], "O63": [1.59, 4.37, 6.51], "O64": [11.44, 6.11, 8.83], "O65": [4.05, 9.95, 0.64], "O66": [9.31, 1.62, 8.73], "O67": [11.15, 5.99, 11.46], "O68": [11.04, 9.53, 3.81], "O69": [12.18, 10.65, 9.55], "O70": [4.76, 1.98, 5.74], "O71": [7.08, 1.96, 2.25], "O72": [11.33, 11.1, 6.94], "O73": [7.05, 5.64, 10.69], "O74": [2.15, 4.15, 3.54], "O75": [9.59, 4.01, 9.84], "O76": [5.38, 1.24, 0.36], "O77": [3.33, -0.32, 5.83], "O78": [6.33, 10.63, 5.29], "O79": [10.3, 9.41, 0.4], "O80": [6.86, 3.3, 4.59], "O81": [6.02, 8.14, 0.68], "O82": [4.99, 3.48, 2.77], "O83": [5.7, 8.91, 9.7], "O84": [4.37, 0.65, 3.6], "O85": [2.46, 1.77, 1.84], "O86": [7.9, 0.17, 0.53], "O87": [1.85, 6.72, 5.0], "O88": [11.48, 3.96, 0.87], "O89": [6.81, 5.27, 6.91], "Si90": [6.59, 3.31, 3.01], "Si91": [7.07, 10.86, 6.71], "Si92": [3.26, 3.67, 10.72], "Si93": [2.26, 5.2, 2.3], "Si94": [9.12, -0.37, 1.41], "Si95": [0.91, 9.81, 3.16], "Si96": [11.12, 5.43, 1.56], "Si97": [4.96, 9.76, 8.54], "Si98": [8.31, 8.41, 6.26], "Si99": [9.52, 10.05, 4.04], "Si100": [4.74, 8.7, -0.11], "Si101": [7.26, 7.19, 0.26], "Si102": [11.75, 9.94, 8.05], "Si103": [6.94, 1.49, 0.7], "Si104": [8.58, 2.77, 9.56], "Si105": [3.35, 6.29, 4.53], "Si106": [4.61, 0.39, 5.17], "Si107": [8.31, 5.74, 2.7], "F108": [4.13, 5.16, 5.46]}}, "gap_in_hse06_ev": 5.88, "gap_in_r2scan_ev": 4.72, "levels": [{"charges": "+1/0", "above_valence_edge_in_hse06_ev": 4.63, "below_conduction_edge_in_hse06_ev": 1.25, "above_valence_edge_in_r2scan_ev": 3.75, "notes_on_hse06": ["Here a carrier lies mainly on the film's atoms beyond the defect's first neighbours at charge 0, in a trap that the film has anyway or that the defect made."]}, {"charges": "0/−1", "above_valence_edge_in_hse06_ev": 4.87, "below_conduction_edge_in_hse06_ev": 1.01, "above_valence_edge_in_r2scan_ev": 4.02, "notes_on_hse06": ["Here a carrier lies mainly on the film's atoms beyond the defect's first neighbours at charge 0, in a trap that the film has anyway or that the defect made."]}], "vertical_levels": [{"from_charge": "−1", "to_charge": "0", "above_valence_edge_in_hse06_ev": 2.04, "below_conduction_edge_in_hse06_ev": 3.83}], "states_in_hse06": [{"charge": "+1", "unpaired_electrons": 0, "lowest_of_the_charges_tried_at_fermi_levels": "below 4.63 eV", "formation_energy_in_hse06_ev": -3.86, "formation_energy_in_r2scan_ev": -2.97, "correction_included_in_hse06_ev": 0.15, "bonds_of_the_added_F": "Hf at 2.13, Hf at 2.26 Å", "unpaired_electrons_tried_in_either_method": [0], "starts": {"HSE06": 1, "r²SCAN": 13}, "largest_force_ev_per_angstrom": 0.014, "relaxed_positions_of_atoms_that_moved_over_0.15_angstrom": {"Hf4": [2.86, 8.81, 6.33], "Hf5": [3.0, 6.51, 9.42], "Hf8": [0.28, 1.84, 1.42], "Hf12": [5.28, 6.6, 6.53], "Hf16": [1.23, 0.68, 6.02], "O19": [1.28, 11.06, 3.87], "O21": [1.3, 9.45, 1.68], "O25": [3.54, 7.89, -0.5], "O26": [11.99, 2.56, 9.71], "O27": [6.72, 7.77, 6.04], "O32": [4.96, 6.42, 8.46], "O33": [0.63, 5.74, 1.95], "O34": [3.99, 7.42, 5.1], "O37": [-0.04, 2.65, 3.12], "O40": [4.45, 8.83, 7.52], "O41": [11.34, 2.48, 6.24], "O48": [0.82, 8.38, 6.63], "O49": [7.19, 4.56, 2.34], "O51": [9.77, 5.21, 2.52], "O52": [2.26, 8.72, 4.05], "O53": [8.83, -0.87, 2.86], "O54": [9.29, 0.31, 5.17], "O56": [8.13, 9.73, 7.03], "O57": [7.19, 3.23, 8.77], "O58": [1.97, 4.67, 9.82], "O60": [4.36, 4.73, 10.24], "O61": [3.07, 6.51, 2.63], "O62": [3.12, 2.24, 10.36], "O65": [4.2, 10.06, 0.71], "O67": [10.99, 5.95, 11.4], "O68": [11.23, 9.35, 4.03], "O70": [4.73, 1.9, 5.91], "O75": [9.53, 4.0, 9.7], "O83": [5.85, 9.07, 9.76], "O87": [1.55, 6.41, 4.8], "Si92": [3.11, 3.81, 10.66], "Si95": [1.09, 9.59, 3.26], "Si96": [10.97, 5.43, 1.51], "Si97": [5.07, 9.87, 8.61], "Si99": [9.71, 9.96, 4.1], "Si105": [2.75, 7.15, 4.06], "F108": [4.38, 4.87, 5.67]}}, {"charge": "0", "unpaired_electrons": 1, "carriers": "some trapped elsewhere in the film", "lowest_of_the_charges_tried_at_fermi_levels": "above 4.63 eV and below 4.87 eV", "formation_energy_in_hse06_ev": 0.77, "formation_energy_in_r2scan_ev": 0.79, "bonds_of_the_added_F": "Hf at 2.13, Hf at 2.28 Å", "atoms_with_most_spin": [{"atom": "Hf4", "spin": 0.34, "from_the_added_atom_angstrom": 4.3, "bonds": "O at 2.05, O at 2.08, O at 2.11, O at 2.12, O at 2.21, O at 2.29, O at 2.52 Å"}, {"atom": "Hf16", "spin": 0.3, "from_the_added_atom_angstrom": 5.3, "bonds": "O at 2.08, O at 2.12, O at 2.17, O at 2.19, O at 2.20, O at 2.20, O at 2.23 Å"}], "other_minima": [{"uncorrected_energy_over_this_in_hse06_ev": 0.57, "unpaired_electrons": 1}], "unpaired_electrons_tried_in_either_method": [1], "starts": {"HSE06": 3, "r²SCAN": 20}, "largest_force_ev_per_angstrom": 0.026, "relaxed_positions_of_atoms_that_moved_over_0.15_angstrom": {"Hf4": [2.8, 8.91, 6.18], "Hf5": [3.0, 6.5, 9.41], "Hf8": [0.3, 1.8, 1.46], "O19": [1.35, 11.16, 3.68], "O21": [1.28, 9.42, 1.63], "O22": [9.09, 7.18, 6.9], "O25": [3.51, 7.93, -0.51], "O27": [6.73, 7.78, 6.01], "O32": [4.96, 6.45, 8.5], "O33": [0.61, 5.7, 1.94], "O34": [3.99, 7.44, 5.05], "O37": [-0.07, 2.7, 3.1], "O40": [4.46, 8.82, 7.44], "O44": [4.89, 3.59, 7.85], "O45": [1.67, -0.69, 7.7], "O47": [8.07, 2.3, 11.06], "O48": [0.83, 8.36, 6.69], "O49": [7.14, 4.62, 2.35], "O51": [9.73, 5.15, 2.45], "O52": [2.31, 8.75, 3.95], "O53": [8.85, -0.89, 2.88], "O54": [9.27, 0.34, 5.17], "O56": [8.14, 9.73, 7.03], "O57": [7.2, 3.23, 8.78], "O58": [1.96, 4.67, 9.83], "O60": [4.35, 4.74, 10.24], "O61": [3.05, 6.49, 2.6], "O62": [3.13, 2.24, 10.34], "O65": [4.24, 10.08, 0.69], "O67": [11.01, 5.92, 11.39], "O68": [11.28, 9.43, 4.06], "O83": [5.83, 9.05, 9.7], "O86": [7.89, 0.17, 0.71], "O87": [1.55, 6.46, 4.78], "Si92": [3.11, 3.81, 10.65], "Si95": [1.13, 9.65, 3.21], "Si96": [10.96, 5.37, 1.48], "Si99": [9.74, 9.98, 4.11], "Si105": [2.76, 7.17, 4.02], "F108": [4.39, 4.93, 5.73]}}, {"charge": "−1", "unpaired_electrons": 0, "carriers": "on or beside the defect", "lowest_of_the_charges_tried_at_fermi_levels": "above 4.87 eV", "formation_energy_in_hse06_ev": 5.64, "formation_energy_in_r2scan_ev": 4.81, "correction_included_in_hse06_ev": 0.17, "bonds_of_the_added_F": "Hf at 2.08, Hf at 2.11 Å", "other_minima": [{"uncorrected_energy_over_this_in_hse06_ev": -0.33, "unpaired_electrons": 0, "carriers": "some trapped elsewhere in the film"}], "unpaired_electrons_tried_in_either_method": [0, 2], "starts": {"HSE06": 2, "r²SCAN": 28}, "largest_force_ev_per_angstrom": 0.046, "relaxed_positions_of_atoms_that_moved_over_0.15_angstrom": {"Hf7": [3.55, 2.56, 3.36], "O34": [4.19, 7.9, 5.04], "O35": [7.86, 6.79, 1.71], "O44": [4.82, 3.78, 7.63], "O49": [7.56, 4.32, 2.34], "O60": [4.72, 4.13, 10.37], "O70": [4.81, 1.7, 6.23], "O71": [7.15, 1.81, 2.18], "O80": [6.74, 3.09, 4.55], "O82": [5.09, 3.37, 2.49], "O84": [4.43, 0.85, 3.8], "Si90": [6.63, 3.15, 2.94], "Si105": [3.53, 6.42, 4.57], "Si106": [4.58, 0.35, 5.32], "F108": [4.18, 3.75, 4.98]}}]}